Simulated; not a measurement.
{"formula": "MgAg3", "space_group": "Pm-3m", "property": "surface energy and work function", "of": {"face": "(1 1 0)", "terminations": ["MgAg, with 2 Ag at 1.46 Å beneath it as cut", "2 Ag, with MgAg at 1.46 Å beneath it as cut"]}, "method": {"name": "r²SCAN on a slab", "program": "dft", "known_error": "In our r²SCAN tests, work functions were 0.2 eV too low on average and up to 0.7 (37 faces of 16 crystals), and five elements' mean surface energies within 21% of measurement; compounds' are untested."}, "notes": ["The surface stress is rough: in our test on one face of a metal, it went from 0.8 to 1.9 N/m with the mesh and the thickness.", "The cut breaks 25.0 Ag–Ag (2.91 Å) and 25.0 Mg–Ag (2.91 Å) bonds per nm², for the two new faces together.", "The slab's two sides differ, so its energy and stress are their means, and any pair of numbers is in the order of the terminations.", "The slab is bare and stoichiometric. A learned potential (PET-OMat) chose its cut and starting positions, from which r²SCAN relaxed it, with its middle held. A reconstruction may have been missed, and no other thickness was tried."], "values": {"mean_surface_energy_J_per_m2": 1.07, "work_function_eV": [3.5, 4.18], "mean_tensile_surface_stress_averaged_over_directions_N_per_m": 0.5, "outer_atoms_move_out_from_slab_middle_A": [{"Mg": -0.12, "Ag": -0.18}, {"Ag": -0.11}]}, "structure": {"cell": {"a": 4.118}, "sites": [["Mg", "1a", 0, 0, 0], ["Ag", "3c", 0, 0.5, 0.5]], "relaxed_in": "r²SCAN", "starting_structure": "a calculated one from the Materials Project", "slab": {"atoms": 20, "thickness_A": 14.6, "surface_cell": {"a": 4.12, "b": 5.82, "gamma": 90.0}}}, "ground_state": {"method": "r²SCAN", "program": "dft", "energy_above_hull_meV_per_atom": 5, "magnetic_order": "none"}, "notes_on_the_results": {"notes": ["Another cut of this face gives 1.09 J/m².", "The remaining notes are on the crystal's structure and ground state.", "The crystal lies 5 meV per atom above another structure of this formula, one built by analogy with a form of MgAu₃, in space group Cmcm."]}, "run_times": {"this_property": ["The learned potential PET-OMat, first guess at the structure, which DFT may not use (4 atoms): 12 s on 4 vCPUs (AMD EPYC).", "The learned potential PET-OMat, screening and relaxations of candidate slabs, 3 runs (at most 112 atoms): from 30 s (1 face) to 85 s (8 faces) on 16 vCPUs (AMD EPYC), summing to 2.5 min.", "r²SCAN relaxation in a fixed cell, 2 runs (cell with vacuum): 29 s (16 atoms, 81 k-points, 4 steps) and 77 s (28 atoms, 49 k-points, 5 steps) on 4 vCPUs.", "r²SCAN relaxation in a fixed cell (20 atoms, 63 k-points, cell with vacuum, 5 steps): 26 s on 16 vCPUs (AMD EPYC).", "r²SCAN relaxation in a fixed cell (40 atoms, 35 k-points, cell with vacuum, 4 steps): 4 s on one H100 GPU.", "r²SCAN single point, 6 runs: from 8 s (4 atoms, 3,136 k-points) to 46 s (28 atoms, 100 k-points, cell with vacuum) on 4 vCPUs, summing to 2.7 min.", "r²SCAN single point (20 atoms, 140 k-points, cell with vacuum): 39 s on 16 vCPUs (AMD EPYC).", "r²SCAN single point (40 atoms, 70 k-points, cell with vacuum): 4 s on one H100 GPU.", "Together these used 77 vCPU-minutes and 9 s of an H100.", "These runs were for 4 cuts of its faces together."]}}